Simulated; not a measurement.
{"formula": "Sr2BiS4", "space_group": "Pbam", "property": "Bader charges", "method": {"name": "r²SCAN+rVV10, with Bader's analysis of the density", "program": "our DFT code", "known_error": "In our tests on over 100 crystals, our DFT code's and VASP's mean charges of an element differed by 0.01 e in the median, and by about 0.3 e at most, in perchlorates, where our DFT code's match a calculation with all the electrons."}, "notes": ["Sites are numbered by element in the order of the structure's list, and are given only where an element's atoms differ by 0.05 e or more.", "A Bader charge is not an oxidation state: in a salt it's usually smaller, and in an alloy it also counts how the atoms share the space.", "Our own script averages the atoms' charges, and gives any maximum of the density on a bond between two like atoms of a non-metal or metalloid to those atoms.", "Electrons between the atoms, as in an electride, count as an atom's unless the density has a maximum there.", "The values leave out spin–orbit coupling."], "values": {"mean_charges_e": {"Sr": 1.53, "Bi": 1.43, "S": -1.12}, "charges_of_unlike_sites_e": {"S1": -1.08, "S2": -1.17}, "mean_basin_volumes_Å3": {"Sr": 18.9, "Bi": 20.8, "S": 31.3}}, "structure": {"cell": {"a": 7.471, "b": 11.699, "c": 4.213}, "sites": [["Sr", "4g", 0.0932, 0.3167, 0], ["Bi", "2b", 0, 0, 0.5], ["S", "4g", 0.2318, 0.055, 0], ["S", "4h", 0.1319, 0.7882, 0.5]], "relaxed_in": "r²SCAN+rVV10", "starting_structure": "a calculated one from the Alexandria database"}, "ground_state": {"method": "r²SCAN+rVV10", "program": "our DFT code", "energy_above_hull_meV_per_atom": 104, "magnetic_order": "none"}, "run_times": {"this_property": ["Our DFT code, r²SCAN+rVV10 single point with Bader charges (14 atoms, 240 k-points): 17 s on 16 vCPUs (Intel Xeon)."]}}